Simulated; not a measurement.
{"material": "amorphous Si₇₆N₂₄ at 2.463 g/cm³", "family": "covalent amorphous films", "design": {"base": "Si", "second": "N", "second_percent": 24, "third": null, "third_percent": 0, "fourth": null, "fourth_percent": 0, "packing": 97}, "nominal_atomic_percent": {"N": 24.0, "Si": 76.0}, "method": "One cell of this glass, which learned potentials quenched from the melt and DFT then relaxed. One cell's values scatter about the glass's. Springs hindered gas molecules from forming while it was hot, and where there is Si they also hinder any O from bonding to C or H. The density is an input. So fast a quench leaves far more dangling bonds than a real film has, and the composition may really crystallise or unmix. VASP then calculated the cells in r²SCAN+rVV10 at one k-point, without spin. A cell counts as relaxed if no force is over 0.15 eV/Å. A learned potential proposes how the ions follow a strain or a field, and directions in which it slides are pinned. That can leave one cell's modulus a fifth too high. The moduli are Voigt's averages, an upper bound. Neighbours are counted within 0.4 Å of the sum of their covalent radii but not across four-membered rings, and their means are over the atoms other than hydrogen. The mean bond length averages each kind of bond's median, and leaves out bonds to hydrogen. The formation energy is from the elements' crystals and molecules, whose runs had their own cutoff and k-meshes, with no correction. The electrons' responses are plain r²SCAN's. The spectrum is of independent electrons on a finer mesh, with the empty bands raised by HSE06's shift. The index is at 633 nm, from ε∞ in a finite field, with that spectrum's dispersion. A defect's absorption can pull a cell's index below √ε∞.", "check_against_measurements": {"summary": "Against measurements on deposited films, at their measured densities, this method's mean error, and its root-mean-square error in a change, were: Young's modulus 15% high and 31% (9 cases, and 4 with no value); index 31% high and 76% (10 cases, and 7 with no value); dielectric constant κ 4% low and 23% (13 cases, and 1 with no value). Over amorphous materials of all sorts, they were 1% high and 2% for 50 bond lengths, and 1% high and 13% for 53 coordination numbers. The index did no better than predicting no change. No formation energy or thermal conductivity was compared.", "properties": {"Young's modulus": {"bar": "missed, with an error in a change of 31%, against a bar of 22% and 143% for predicting no change", "least_change_taken_as_resolved": "37%"}, "dielectric constant κ": {"bar": "missed, with an error in a change of 23%, against a bar of 15% and 40% for predicting no change", "least_change_taken_as_resolved": "27%"}, "mean bond length": {"bar": "missed, with an error in a change of 2.7% among films, against a bar of 2% and 22% for predicting no change", "least_change_taken_as_resolved": "4%"}, "mean coordination number": {"bar": "missed, with an error in a change of 13% (15% among films), against a bar of 10% and 69% for predicting no change", "least_change_taken_as_resolved": "17%"}}, "failed": {"refractive index": "an error in a change of 76%, against a bar of 3.5% and 18% for predicting no change"}}, "atoms_in_the_cell": {"N": 24, "Si": 76}, "density_g_per_cm3": 2.463, "youngs_modulus_gpa": 144.413, "mean_coordination": 3.74, "mean_bond_length_angstrom": 2.12, "formation_energy_ev_per_atom": -0.253, "pressure_gpa": 0.221, "bulk_modulus_gpa": 100.738, "shear_modulus_gpa": 57.258, "failures": [], "structure_from_the_learned_potential": {"cubic_cell_side_angstrom": 11.854, "positions_angstrom": {"N": [[8.553, 6.44, 4.839], [0.586, 9.824, 10.953], [10.881, 2.697, 11.803], [2.479, 8.059, 0.997], [8.628, 3.974, 10.642], [8.974, 6.749, 9.253], [8.172, 9.591, 8.136], [0.174, 0.32, 0.836], [9.19, 0.412, 8.598], [8.962, 6.345, 0.193], [11.122, 5.015, 1.473], [10.668, 2.953, 8.975], [0.607, 6.991, 2.884], [0.719, 4.395, 3.817], [9.714, 3.625, 6.379], [11.807, 7.384, 0.179], [9.903, 7.884, 6.945], [7.111, 7.1, 7.244], [10.946, 5.267, 10.515], [2.655, 10.973, 0.895], [11.6, 0.583, 10.018], [10.854, 10.093, 8.612], [0.44, 9.636, 1.922], [11.638, 7.567, 9.082]], "Si": [[7.599, 0.544, 11.236], [7.848, 7.153, 1.263], [5.323, 7.239, 4.319], [10.266, 2.356, 5.234], [10.693, 6.072, 0.189], [2.71, 4.598, 1.267], [8.842, 1.358, 3.584], [0.579, 11.176, 4.944], [3.768, 5.479, 4.758], [7.518, 0.678, 8.947], [0.631, 8.063, 10.549], [11.303, 8.646, 7.765], [3.405, 6.688, 0.31], [0.833, 8.022, 1.559], [5.663, 6.505, 8.048], [2.695, 4.867, 8.673], [10.705, 1.257, 8.69], [3.583, 0.621, 1.069], [7.962, 3.76, 6.581], [4.836, 9.921, 9.304], [3.506, 9.463, 1.073], [1.135, 4.171, 7.093], [11.264, 10.421, 3.108], [5.701, 7.255, 0.225], [3.032, 9.368, 6.809], [6.027, 5.836, 10.256], [4.417, 4.842, 6.94], [11.287, 0.661, 6.494], [5.311, 9.527, 11.503], [6.205, 11.039, 5.832], [2.955, 10.973, 8.514], [7.321, 5.954, 5.97], [1.535, 1.949, 6.592], [6.69, 10.545, 8.08], [10.471, 0.212, 1.724], [10.767, 4.172, 7.679], [3.403, 2.938, 9.853], [10.602, 6.16, 9.054], [0.702, 5.321, 2.377], [0.286, 7.241, 4.607], [10.594, 3.351, 1.584], [9.492, 10.767, 7.75], [8.439, 9.34, 1.556], [0.982, 10.671, 0.648], [5.791, 11.641, 0.605], [3.787, 1.593, 3.291], [2.631, 6.892, 9.964], [6.602, 4.224, 3.095], [11.169, 10.732, 10.196], [4.229, 3.936, 2.981], [1.737, 1.3, 4.354], [3.191, 1.368, 8.117], [9.323, 10.908, 11.849], [6.656, 10.528, 2.461], [0.216, 1.495, 11.449], [8.249, 3.02, 1.938], [7.976, 11.142, 4.316], [0.945, 9.064, 5.94], [9.843, 7.554, 5.195], [8.277, 5.738, 10.532], [3.96, 7.997, 8.418], [9.374, 9.359, 3.755], [7.11, 2.633, 4.718], [4.818, 9.192, 2.959], [7.403, 6.396, 3.478], [5.305, 1.227, 5.06], [8.466, 7.864, 7.976], [1.424, 5.305, 5.131], [5.653, 3.528, 10.316], [4.861, 2.507, 6.946], [7.581, 2.867, 11.539], [0.03, 2.813, 3.605], [10.305, 3.656, 10.497], [4.734, 9.352, 5.228], [6.713, 2.767, 8.323], [2.391, 2.472, 11.853]]}}, "structure_relaxed_by_dft": {"cubic_cell_side_angstrom": 11.854, "positions_angstrom": {"N": [[8.535, 6.458, 4.835], [0.565, 9.802, 10.966], [10.872, 2.682, 11.792], [2.466, 8.065, 0.964], [8.642, 3.962, 10.559], [9.011, 6.755, 9.228], [8.202, 9.626, 8.056], [0.151, 0.313, 0.824], [9.182, 0.452, 8.646], [8.962, 6.306, 0.189], [11.127, 4.983, 1.483], [10.748, 2.938, 8.954], [0.609, 6.985, 2.882], [0.68, 4.415, 3.867], [9.715, 3.55, 6.408], [11.811, 7.359, 0.183], [9.933, 7.889, 6.915], [7.135, 7.11, 7.231], [10.95, 5.259, 10.51], [2.639, 10.981, 0.858], [11.613, 0.567, 10.004], [10.841, 10.057, 8.637], [0.442, 9.633, 1.925], [11.677, 7.555, 9.063]], "Si": [[7.563, 0.561, 11.235], [7.855, 7.129, 1.266], [5.268, 7.336, 4.171], [10.181, 2.28, 5.239], [10.7, 6.048, 0.196], [2.703, 4.587, 1.308], [8.812, 1.39, 3.494], [0.549, 11.207, 4.986], [3.789, 5.541, 4.756], [7.475, 0.671, 8.956], [0.655, 8.05, 10.561], [11.336, 8.638, 7.749], [3.404, 6.667, 0.335], [0.831, 8.019, 1.556], [5.704, 6.513, 8.049], [2.729, 4.897, 8.691], [10.754, 1.24, 8.643], [3.56, 0.625, 1.07], [7.974, 3.75, 6.674], [4.899, 9.881, 9.281], [3.497, 9.47, 1.027], [1.18, 4.232, 7.105], [11.289, 10.45, 3.113], [5.7, 7.241, 0.236], [3.052, 9.386, 6.827], [6.04, 5.857, 10.251], [4.443, 4.884, 6.929], [10.805, 0.334, 6.378], [5.33, 9.511, 11.484], [6.241, 11.049, 5.802], [2.905, 10.873, 8.663], [7.421, 5.883, 6.042], [2.071, 2.181, 6.602], [6.693, 10.562, 8.022], [10.438, 0.21, 1.721], [10.806, 4.131, 7.657], [3.427, 2.978, 9.915], [10.641, 6.15, 9.039], [0.699, 5.306, 2.397], [0.284, 7.271, 4.6], [10.591, 3.317, 1.59], [9.506, 10.798, 7.817], [8.435, 9.323, 1.523], [0.967, 10.668, 0.643], [5.772, 11.631, 0.604], [3.788, 1.566, 3.308], [2.663, 6.902, 9.983], [6.61, 4.243, 3.127], [11.152, 10.722, 10.216], [4.23, 3.928, 3.031], [1.746, 1.302, 4.439], [3.183, 1.25, 8.34], [9.289, 10.916, 11.838], [6.626, 10.493, 2.429], [0.224, 1.488, 11.432], [8.212, 3.067, 1.901], [7.946, 11.173, 4.233], [0.981, 9.088, 5.927], [9.84, 7.573, 5.163], [8.301, 5.73, 10.5], [3.975, 7.977, 8.401], [9.381, 9.393, 3.732], [7.103, 2.695, 4.782], [4.712, 9.285, 2.964], [7.351, 6.426, 3.502], [5.33, 1.228, 5.053], [8.504, 7.881, 7.951], [1.45, 5.359, 5.141], [5.668, 3.562, 10.321], [4.665, 2.513, 6.866], [7.604, 2.877, 11.51], [0.016, 2.817, 3.702], [10.327, 3.64, 10.465], [4.751, 9.377, 5.249], [6.58, 2.735, 8.288], [2.372, 2.483, 0.035]]}}, "run_times": ["melt and quenches on learned NEPs in LAMMPS, and an anneal on PET-MAD-S 1.6, 6 runs (100 atoms): 4,348 to 5,215 s each on 4 vCPUs (AMD EPYC).", "r²SCAN+rVV10 relaxation in VASP, 6 runs (100 atoms): 328 to 1,370 s each on 16 vCPUs (AMD EPYC).", "r²SCAN response to a field in VASP, 2 runs (100 atoms): 1,369 to 2,099 s each on 16 vCPUs (AMD EPYC).", "r²SCAN+rVV10 force constants in VASP, 2 runs (100 atoms): 453 to 658 s each on 16 vCPUs (AMD EPYC, Intel Xeon).", "r²SCAN+rVV10 elastic constants in VASP, 6 runs (100 atoms): 858 to 1,195 s each on 16 vCPUs (AMD EPYC, Intel Xeon).", "HSE06 levels in VASP, 4 runs (100 atoms): 114 to 161 s each on 16 vCPUs (AMD EPYC, Intel Xeon).", "r²SCAN optical spectrum in VASP, 4 runs (100 atoms): 424 to 1,062 s each on 16 vCPUs (AMD EPYC).", "r²SCAN response to a field in VASP, with no result, 2 runs: 55 to 114 s each on 16 vCPUs (AMD EPYC)."]}